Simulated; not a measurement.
{"title": "SiCl₂(g) → SiCl₂*, at two neighbouring atoms of a step's edge (bare Si and bare Si) on otherwise H-covered 4H-SiC(000-1) with bilayer steps", "sort": "addition to dangling bonds", "process": "epitaxy on 4H-SiC from the vapour, or its doping, pretreatment or contamination", "equation": "SiCl₂(g) → SiCl₂*", "surface": "H-covered 4H-SiC(000-1) with bilayer steps: the face that ends in C, with a strip of the top bilayer, four zigzag chains wide, that runs along ⟨11-20⟩ and repeats every eight. The slab is two atomic layers thinner between the strips. The site is at the edge that ends in atoms with one dangling bond each. At the other edge, a top atom of Si is bonded to the lower terrace, and one of C bears two H. The terraces are far narrower than an off-axis wafer's, and only one of the polytype's two sorts of bilayer is on top. Each dangling bond bears H, except at the reacting site. The site is two neighbouring atoms of a step's edge (Si and Si), which are bare. What it costs to uncover a site isn't counted. In the equation, * marks a group on the surface.", "molecules": ["dichlorosilylene"], "series": [{"series": "addition to dangling bonds, as the face changes (reaction: SiCl₂(g) → SiCl₂*; crystal: 4H-SiC; cover of the other sites: H)", "what_changes": "the face", "here": "(000-1) with bilayer steps, at two neighbouring atoms of a step's edge (bare Si and bare Si)"}, {"series": "addition to dangling bonds, as the reaction changes (crystal: 4H-SiC; face: (000-1) with bilayer steps; cover of the other sites: H; at two neighbouring atoms of a step's edge (bare Si and bare Si))", "what_changes": "the reaction", "here": "SiCl₂(g) → SiCl₂*"}, {"series": "addition to dangling bonds, as the site changes (reaction: SiCl₂(g) → SiCl₂*; crystal: 4H-SiC; face: (000-1) with bilayer steps; cover of the other sites: H)", "what_changes": "the site", "here": "at two neighbouring atoms of a step's edge (bare Si and bare Si)"}], "method": {"slab": "The slab has 6 atomic layers, and was built at the bulk's r²SCAN+rVV10 lattice constants. Its lowest two layers are held, as is the underside's ending of H. The top's reconstruction and cover were chosen, and weren't tested against others. For this record DFT relaxed all but the 96 held atoms of the slab's 230 (Si₈₀C₈₀H₇₀), in a periodic cell of 12.30 by 21.30 Å at 90° (2.62 nm²) that is 25 Å high.", "dft": "Plane-wave PAW DFT in our DFT code, with a cutoff of 510 eV (around which the plane waves fade out), the single k-point (0.25, 0.25), Gaussian smearing of 0.02 eV and a dipole correction. Each gas is one molecule in a box, at the same cutoff. Structures were converged on r²SCAN+rVV10's own forces, to 0.03 eV/Å unless a doubt says otherwise, by our optimiser, in which a learned potential only chooses the next point. Each energy is then a single point with a search for lower electronic states, magnetic ones included. The values in HSE06-D3(BJ), rev-vdW-DF2, RPBE and ωB97M-V are such single points on r²SCAN+rVV10's structures, and not those methods' own minima or saddles. RPBE has no dispersion term, so can put a state that dispersion binds, as it does a large adsorbed molecule, far too high.", "search": "Paths were searched with the potential PET-MAD (PET-MAD-S 1.6, learned from r²SCAN without spin), with D3(BJ) added. From 1 choice of reacting atoms it relaxed 109 poses with the bonds half made, tried to climb from 5 of them to saddles, and drove the bonds from 10 other starts, and found 13 paths, repeats included. One of the lowest paths was then tried in DFT. A lower path, or another reaction altogether, may exist. Any barrier between the gas and the path's start wasn't searched for in DFT.", "zero_point_terms": "They are harmonic, from the vibrations of 13 atoms at and around the reacting bonds, with all the others held. Each is for r²SCAN+rVV10's own states, and needn't suit a method whose value is between others.", "warnings": "The optimiser's points go through the program's interface for dynamics, which can warn of a trajectory's energy whenever the search jumps to an unrelated structure. A real change of electronic state at a given structure shows against its single point, and is then listed as a doubt."}, "known_errors": ["This sort of step missed our check against measurements. Against the measured activation energy of acetylene's sticking on Si(001), with zero-point terms added and the lowest of our mechanisms, r²SCAN+rVV10 was 0.50 eV too low (311% of its size). On the same structures the error was 0.48 eV (302%) in HSE06-D3(BJ), 0.41 eV (255%) in rev-vdW-DF2, 0.01 eV (6%) in RPBE. An apparent activation energy of sticking is only a rough measure of the saddle's energy from the gas.", "In 94 random steps of this kind, a second search with two to four times the tries found a path more than 0.1 eV lower, or one with no barrier, in 6, where barriers averaged 1.0 eV. Six slower ones hadn't ended, and neither search can find a mechanism that wasn't among its routes.", "On our structures, mostly of non-metals, VASP's single points repeated 133 of r²SCAN+rVV10's barriers to 0.008 eV on average (1% of their mean size), and 159 reaction energies to 0.012 eV (1%). A finer k-mesh moved such values by under 0.01 eV on average (under 1%), and by 0.17 eV at most.", "Energies are electronic ones, extrapolated to no smearing, with no zero-point, thermal or entropy terms and no spin–orbit coupling. They hold for this slab and coverage, and the slab's size wasn't varied for this case."], "doubts": ["Some of these results are doubtful; see the notes after them."], "reacting_bonds": {"site_and_mechanism": "the Si atom bridges the two sites", "bonds_to_form": ["Si231–Si19", "Si231–Si18"]}, "outcome": "No barrier was found along this path. DFT followed it downhill to the reacted state. It starts 0.44 eV below the reactants apart, with the gas's nearest atom 3.2 Å from one of the surface's.", "values": [{"quantity": "barrier from the path's start to its end", "definition": "No saddle was found, in r²SCAN+rVV10. The other methods didn't test that.", "eV": {"r²SCAN+rVV10": 0.0}}, {"quantity": "reaction energy", "definition": "The energy of the path's end less that of the reactants apart. It's negative where the step releases energy. The product is the minimum in which this path ends, and may not be the lowest.", "eV": {"r²SCAN+rVV10": -3.41, "HSE06-D3(BJ)": -3.78, "rev-vdW-DF2": -3.25, "RPBE": -2.51, "ωB97M-V": -3.53}, "agreement": "The slab's 4 methods with dispersion agree on the sign, and span 0.53 eV, or 16% of r²SCAN+rVV10's value. RPBE, without dispersion, has the same sign as r²SCAN+rVV10.", "zero_point_term_to_add_eV": {"r²SCAN+rVV10": 0.08}}], "notes": ["RPBE's values are less sure, since the program warned of the surface before the step (changed order)."], "states": {"about": "All of these are r²SCAN+rVV10's, unless a key names another method. An atom's number is its place in the cell, and a bonded neighbour is any atom within about 1.3 times the sum of the covalent radii, which at a saddle can be a mere contact. Energies count from the surface before the step, with any arriving gas far away. Stiff vibrations are the harmonic ones above 1300 cm⁻¹, of the atoms around the reacting bonds alone. Bader's charges are left out where their basins were doubtful, and on a slab with covalent bonds between like atoms, where their signs can mislead. Löwdin's are on another scale, and are too positive by the electrons that their orbitals miss, as their mean shows. Atoms' moments are Hirshfeld's. A slab's gap and edges are those of the whole thin slab at its k-points, surface states and underside included, so they aren't the material's own. Those points omit Γ, so they can overstate even the slab's gap, and serve only to compare states. Where a molecule has no bound empty level, its LUMO is a state of its box. The dipole is the whole cell's, and is positive where its positive end is on top.", "in_order": [{"state": "the surface before the step", "is": "a minimum", "stiff_vibrations_per_cm": [3013, 3014, 3021], "bonded_neighbours_Å": {"Si18": "C1 1.87, C2 1.87, C46 1.88", "Si19": "C3 1.87, C2 1.87, C47 1.88"}, "loewdin_charges_e": {"Si18": 0.81, "Si19": 0.81, "mean of all atoms": 0.04}, "moments_muB": {"cell": 2.0, "Si19": 0.6, "Si18": 0.6, "C2": 0.11}, "gap_eV": {"r²SCAN+rVV10": 1.71, "HSE06-D3(BJ)": 2.13}, "band_edges_from_the_vacuum_eV": {"r²SCAN+rVV10": {"highest_filled": -3.64, "lowest_empty": -1.94}, "HSE06-D3(BJ)": {"highest_filled": -3.94, "lowest_empty": -1.81}}, "dipole_e_Å": 2.48}, {"state": "the arriving gas", "is": "a molecule of SiCl₂", "bonded_neighbours_Å": {"Si231": "Cl232 2.08, Cl233 2.08"}, "loewdin_charges_e": {"Si231": 0.6, "mean of all atoms": 0.06}, "homo_lumo_gap_eV": {"r²SCAN+rVV10": 3.3, "HSE06-D3(BJ)": 4.12}}, {"state": "the path's start", "is": "no minimum, but the point from which DFT's free relaxation began, as the potential's search placed it", "energy_eV": -0.44, "lengths_Å": {"Si231–Si19": 3.92, "Si231–Si18": 3.95}}, {"state": "the path's end", "is": "a minimum", "energy_eV": -3.41, "lengths_Å": {"Si231–Si19": 2.43, "Si231–Si18": 2.43}, "stiff_vibrations_per_cm": [3013, 3016, 3043], "bonded_neighbours_Å": {"Si18": "C2 1.87, C1 1.87, C46 1.89, Si231 2.43", "Si19": "C2 1.87, C3 1.87, C47 1.89, Si231 2.43", "Si231": "Cl233 2.11, Cl232 2.11, Si18 2.43, Si19 2.43"}, "loewdin_charges_e": {"Si18": 0.85, "Si19": 0.85, "Si231": 0.53, "mean of all atoms": 0.04}, "gap_eV": {"r²SCAN+rVV10": 3.28, "HSE06-D3(BJ)": 3.89}, "dipole_e_Å": 2.03}]}, "structures": {"about": "Positions in Å of the reacting groups and the atoms that hold them, with the vacuum along +z. The slab is periodic in its plane, so two bonded atoms may be printed a cell apart. The minima and saddles are r²SCAN+rVV10's.", "the path's start": "C1 1.52 9.73 13.13; C2 4.60 9.73 13.13; C3 7.69 9.73 13.14; Si18 3.06 8.87 12.51; Si19 6.15 8.90 12.52; C46 3.07 8.88 10.63; C47 6.15 8.87 10.64; Si231 4.66 6.87 15.52; Cl232 4.10 4.87 15.17; Cl233 5.51 6.68 17.44", "the path's end": "C1 1.55 9.70 13.15; C2 4.61 9.90 13.10; C3 7.67 9.70 13.15; Si18 3.13 8.89 12.54; Si19 6.09 8.89 12.54; C46 3.08 8.87 10.65; C47 6.14 8.87 10.65; Si231 4.61 7.30 13.62; Cl232 4.61 5.20 13.85; Cl233 4.61 7.84 15.65"}, "notes_on_the_results": {"doubts": ["The total spin changes between the reactants apart and the path's start. The crossing between the spin states wasn't calculated, and may lie higher or slow the step.", "The single point of the surface before the step has a force of 0.11 eV/Å, where the run that made its structure had 0.02.", "The program warned of the electronic state or energy of the surface before the step (changed order).", "The program warned of the electronic state or energy of the path's start (changed order)."]}, "run_times": ["relaxations with the learned potential PET-MAD and D3(BJ) (230 atoms): 50 s on 8 vCPUs (Intel Xeon).", "r²SCAN+rVV10 relaxation in our DFT code, with the learned potential PET-MAD choosing the steps, 5 runs (230 atoms): 115 to 458 s each on 16 vCPUs (AMD EPYC).", "r²SCAN+rVV10 single point in our DFT code, with a search for lower electronic states, 7 runs (230 to 233 atoms): 311 to 641 s each on 16 vCPUs (AMD EPYC).", "search for the step's paths with the learned potential PET-MAD and D3(BJ) (233 atoms): 5,532 s on 16 vCPUs (AMD EPYC).", "r²SCAN+rVV10 relaxation of a molecule in our DFT code, with the learned potential PET-MAD choosing the steps (3 atoms): 15 s on 8 vCPUs (AMD EPYC).", "r²SCAN+rVV10 single point of a molecule in our DFT code, with a search for lower electronic states (3 atoms): 24 s on 8 vCPUs (AMD EPYC).", "r²SCAN+rVV10 search for saddles and their ends in our DFT code, with the learned potential PET-MAD choosing the steps (233 atoms): 1,234 s on 16 vCPUs (AMD EPYC).", "rev-vdW-DF2 single point of a molecule in our DFT code, with a search for lower electronic states (3 atoms): 11 s on 8 vCPUs (AMD EPYC).", "RPBE single point of a molecule in our DFT code, with a search for lower electronic states (3 atoms): 6 s on 8 vCPUs (AMD EPYC).", "HSE06-D3(BJ) single point of a molecule in our DFT code, with a search for lower electronic states (3 atoms): 16 s on 8 vCPUs (AMD EPYC).", "ωB97M-V single point of a molecule in our DFT code, with a search for lower electronic states (3 atoms): 31 s on 8 vCPUs (AMD EPYC).", "rev-vdW-DF2 single point in our DFT code, with a search for lower electronic states, 2 runs (230 to 233 atoms): 125 to 320 s each on 16 vCPUs (AMD EPYC).", "RPBE single point in our DFT code, with a search for lower electronic states, 2 runs (230 to 233 atoms): 112 to 215 s each on 16 vCPUs (AMD EPYC).", "HSE06-D3(BJ) single point in our DFT code, with a search for lower electronic states, 2 runs (230 to 233 atoms): 30 to 33 s each on one H200.", "ωB97M-V single point in our DFT code, with a search for lower electronic states, 2 runs (230 to 233 atoms): 102 to 106 s each on one H200.", "r²SCAN+rVV10 force constants by finite differences in our DFT code, 2 runs (230 to 233 atoms): 1,731 to 3,853 s each on 16 vCPUs (AMD EPYC).", "r²SCAN+rVV10 force constants by finite differences in our DFT code (3 atoms): 42 s on 8 vCPUs (AMD EPYC)."]}